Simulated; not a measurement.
{"title": "Ligand exchange on a hydrogen-ended face, on Si(100)-(2×1), with one H on each dimer atom: GaEt₃ binds at Si–H and loses Et as C₂H₆", "sort": "ligand exchange on a hydrogen-ended face", "process": "Steps of this sort occur in a precursor's half-cycle of atomic layer deposition. These molecules and this surface are one of many combinations that were calculated for comparison, and need not be a working process.", "equation": "Si–H* + GaEt₃ → Si–GaEt₂* + C₂H₆", "notation": "A star marks what is bound to the surface. Et is ethyl.", "surface": "Si(100)-(2×1), with one H on each dimer atom", "molecules": ["GaEt₃, triethylgallium (TEGa)", "C₂H₆, ethane"], "series": [{"series": "on several surfaces: GaEt₃ binds at X–H and loses Et as C₂H₆", "what_changes": "the surface", "here": "Si(100)-(2×1), with one H on each dimer atom"}, {"series": "on Si(100)-(2×1), with one H on each dimer atom: MEt₃ binds at Si–H and loses Et as C₂H₆", "what_changes": "the central atom M", "here": "Ga"}, {"series": "on Si(100)-(2×1), with one H on each dimer atom: GaL₃ binds at Si–H and loses L as HL", "what_changes": "the ligand L", "here": "Et"}], "method": {"slab": "The slab was cut from the bulk crystal, with 7 atomic layers and an H-capped back. The lowest 2 layers and their H are held. The cell has r²SCAN+rVV10's own lattice constants. This is the flat monohydride, whereas a wafer that was last cleaned in HF is rougher and richer in H. For this record DFT relaxed all but the 32 held atoms of the slab's 80 (Si₅₆H₂₄), in a periodic cell of 10.87 by 10.87 Å at 90° (1.18 nm²) that is 27.5 Å high. Any DFT that went into making the slab beforehand, as for its lattice constants, was done in our DFT code, another plane-wave PAW code.", "dft": "Plane-wave PAW DFT in VASP 6.6.1, with a cutoff of 500 eV, a 2×2 mesh of k-points shifted from Γ by 0.5 and 0.5 of a step, Gaussian smearing of 0.01 eV and a dipole correction. Each gas is one molecule in a box, at the same cutoff. The PAW datasets are VASP's C_GW_new, Ga_d, H_GW and Si, whose projectors are applied in real space on slabs. Structures were converged on r²SCAN+rVV10's own forces, to 0.03 eV/Å unless a doubt says otherwise, by our optimiser, in which a learned potential only chooses the next point. Each energy is then a single point from a fresh start, with its total moment held at a whole number. Where a closed shell on a slab had orbitals that polarise easily, or a narrow gap, a start with opposed moments was tried too, and a triplet if that won, if the gap was narrow or, in r²SCAN+rVV10, if one atom had filled and empty levels close together. A molecule with a small gap was tried at other total moments. Other methods began from r²SCAN+rVV10's moments, and on a slab kept an open shell's total. The lowest state is given, and that search can miss a lower one. The values in HSE06-D3(BJ), rev-vdW-DF2 and RPBE are such single points on r²SCAN+rVV10's structures, and not those methods' own minima or saddles. RPBE has no dispersion term, so can put a state that dispersion binds, as it does a large adsorbed molecule, far too high. Short launches in RPBE start each run, seed its spins, and print the charges of r²SCAN+rVV10's orbitals, which they then hold still. Their energies and forces, of which VASP can warn, aren't used.", "search": "Paths were searched with the potential PET-MAD (PET-MAD-S 1.6, learned from r²SCAN without spin), with D3(BJ) added. From 2 choices of reacting atoms it relaxed 224 poses with the bonds half made, tried to climb from 32 of them to saddles, and drove the bonds from 20 other starts, and found 20 paths, repeats included. A second learned potential made 148 further searches for saddles and relaxed 200 poses of the adsorbed gas. The path that is given began as the second potential's proposal. 6 of the lowest paths were then tried in DFT. The record gives one that runs downhill from the gas if there is one, and otherwise the lowest, preferring those without side reactions. Each saddle has a negative curvature in DFT, and was followed down on both sides. A lower path, or another reaction altogether, may exist. Any barrier between the gas and the path's start wasn't searched for in DFT.", "clusters": "A value “on a cluster” is the slab's in HSE06-D3(BJ), plus the named method's less HSE06-D3(BJ)'s on C6H25GaSi4, which is cut from each structure around the reacting atoms, with H on its 8 cut bonds. A gas is its own cluster. Those runs are PySCF's, all-electron and scalar-relativistic (X2C), with density fitting and no counterpoise correction. The functionals are in x2c-TZVPPall with added diffuse functions, and the VV10 and rVV10 terms are evaluated on densities that were converged without them. Whatever the cluster leaves out, such as most of a molecule's binding by dispersion, stays the hybrid's. As a test of the cut, the change from r²SCAN+rVV10 to HSE06-D3(BJ) in the barrier differs by 0.02 eV between cluster and slab, or 2% of that value. In six other cases, ωB97M-V's values on a cluster lay a mean 0.07 eV (6%) from its values on the whole slab in our DFT code, mostly binding more, and 0.19 eV (25%) for one adsorption.", "zero_point_terms": "They are harmonic, from the vibrations of 20 atoms at and around the reacting bonds, with all the others held. Each is for r²SCAN+rVV10's own states, and needn't suit a method whose value is between others. None is given for a value whose free molecule isn't wholly among those atoms. DFT's are from central differences of 0.03 Å, which soften the turning of an X–H, so that a free H₂'s or HF's reads up to about 200i cm⁻¹. "}, "known_errors": ["This sort of step hasn't been checked against measurements. Where 17 of our saddles' energies from the gas were set against experiments, mostly for small molecules on silicon and metals, r²SCAN+rVV10 was off by 0.38 eV on average (70% of their mean size), and too low in 16. On the same structures the error was 0.30 eV (55%) in rev-vdW-DF2, 0.28 eV (51%) in RPBE. These checks, and any counts of repeated searches, are from calculations in our DFT code, another code. On our DFT code's structures for 81 cases, VASP's barriers and energies differed from that code's by a mean 0.016 eV in r²SCAN+rVV10 (1.4% of their mean size), by 0.009 eV or less in HSE06-D3(BJ) and RPBE (under 1%), and by 0.031 eV in rev-vdW-DF2 (3%). In the 38 quickest of 64 cases that were repeated whole, r²SCAN+rVV10's values differed by a median 0.013 eV (1%). But three of those searches ended with another path or site, and had values up to fourfold, or 1.5 eV, apart.", "In 97 random steps of this kind, searched with one potential, a second search with twice the tries found a path more than 0.1 eV lower, or one with no barrier, in 16, where barriers averaged 0.9 eV. Three slower ones hadn't ended, and neither search can find a mechanism that wasn't among its routes.", "In our DFT code, a finer k-mesh moved barriers and reaction energies by under 0.01 eV on average (under 1%), and by 0.17 eV at most.", "Energies are electronic ones, extrapolated to no smearing, with no zero-point, thermal or entropy terms and no spin–orbit coupling. They hold for this slab and coverage, and the slab's size wasn't varied for this case."], "reacting_bonds": {"site_and_mechanism": "at a SiH bonded to three Si, with that group's own hydrogen", "bonds_to_form": ["H79–C83", "Ga81–Si55"], "bonds_to_break": ["Si55–H79", "Ga81–C83"]}, "outcome": "One saddle was found on the path.", "values": [{"quantity": "barrier", "definition": "The energy of the saddle less that of the path's start.", "eV": {"r²SCAN+rVV10": 0.9, "HSE06-D3(BJ)": 0.96, "rev-vdW-DF2": 0.88, "RPBE": 1.14, "ωB97M-V on a cluster": 1.22}, "agreement": "The slab's 3 methods with dispersion span 0.08 eV, or 9% of r²SCAN+rVV10's value.", "zero_point_term_to_add_eV": {"r²SCAN+rVV10": -0.02}}, {"quantity": "saddle's energy from the gas", "definition": "The energy of the saddle less that of the reactants apart. It's negative where the saddle lies below the gas's level.", "eV": {"r²SCAN+rVV10": 0.25, "HSE06-D3(BJ)": 0.19, "rev-vdW-DF2": 0.23, "RPBE": 1.63, "ωB97M-V on a cluster": 0.5}, "agreement": "The slab's 3 methods with dispersion agree on the sign, and span 0.06 eV, or 24% of r²SCAN+rVV10's value. RPBE, without dispersion, has the same sign as r²SCAN+rVV10."}, {"quantity": "reverse barrier", "definition": "The energy of the saddle less that of the path's end.", "eV": {"r²SCAN+rVV10": 1.59, "HSE06-D3(BJ)": 1.67, "rev-vdW-DF2": 1.53, "RPBE": 1.78, "ωB97M-V on a cluster": 1.86}, "agreement": "The slab's 3 methods with dispersion span 0.14 eV, or 9% of r²SCAN+rVV10's value.", "zero_point_term_to_add_eV": {"r²SCAN+rVV10": -0.13}}, {"quantity": "largest rise", "definition": "Each method's own largest rise from one state to a later one, between the reactants and the products, among the states that it calculated. In r²SCAN+rVV10 it's from the path's start to the saddle.", "eV": {"r²SCAN+rVV10": 0.9, "HSE06-D3(BJ)": 0.96, "rev-vdW-DF2": 0.88, "RPBE": 1.63, "ωB97M-V on a cluster": 1.22}, "agreement": "The slab's 3 methods with dispersion span 0.08 eV, or 9% of r²SCAN+rVV10's value.", "zero_point_term_to_add_eV": {"r²SCAN+rVV10": -0.02}}, {"quantity": "adsorption energy", "definition": "The energy of the path's start less that of the reactants apart. It's negative where the gas binds, before it reacts. Only places near the reacting sites were searched.", "eV": {"r²SCAN+rVV10": -0.65, "HSE06-D3(BJ)": -0.77, "rev-vdW-DF2": -0.65, "RPBE": 0.48, "ωB97M-V on a cluster": -0.72}, "agreement": "The slab's 3 methods with dispersion agree on the sign, and span 0.12 eV, or 18% of r²SCAN+rVV10's value. RPBE, without dispersion, has the opposite sign to r²SCAN+rVV10."}, {"quantity": "reaction energy", "definition": "The energy of the products apart less that of the reactants apart. It's negative where the step releases energy. The surface after was relaxed from this path's end, and may not be in its lowest form.", "eV": {"r²SCAN+rVV10": -1.08, "HSE06-D3(BJ)": -1.25, "rev-vdW-DF2": -1.09, "RPBE": -0.63, "ωB97M-V on a cluster": -1.09}, "agreement": "The slab's 3 methods with dispersion agree on the sign, and span 0.17 eV, or 16% of r²SCAN+rVV10's value. RPBE, without dispersion, has the same sign as r²SCAN+rVV10."}, {"quantity": "reaction energy before anything leaves", "definition": "The energy of the path's end less that of the reactants apart.", "eV": {"r²SCAN+rVV10": -1.34, "HSE06-D3(BJ)": -1.48, "rev-vdW-DF2": -1.3, "RPBE": -0.15, "ωB97M-V on a cluster": -1.35}, "agreement": "The slab's 3 methods with dispersion agree on the sign, and span 0.18 eV, or 13% of r²SCAN+rVV10's value. RPBE, without dispersion, has the same sign as r²SCAN+rVV10."}, {"quantity": "desorption energy of what leaves", "definition": "The energy of the products apart less that of the path's end. It includes the surface's relaxation afterwards, and no barrier to it was searched for.", "eV": {"r²SCAN+rVV10": 0.26, "HSE06-D3(BJ)": 0.23, "rev-vdW-DF2": 0.21, "RPBE": -0.48, "ωB97M-V on a cluster": 0.26}, "agreement": "The slab's 3 methods with dispersion agree on the sign, and span 0.05 eV, or 19% of r²SCAN+rVV10's value. RPBE, without dispersion, has the opposite sign to r²SCAN+rVV10.", "zero_point_term_to_add_eV": {"r²SCAN+rVV10": -0.03}}], "rate_constants": {"about": "log₁₀ of rates in s⁻¹ over one saddle at one site, by harmonic transition-state theory. Each takes its method's energies, and r²SCAN+rVV10's quantum vibrations of the atoms that the zero-point terms cover, with those under 50 cm⁻¹ raised to that. The spread is that of the methods with dispersion. It isn't the whole error, since tunnelling, other paths, anharmonic motion and the other atoms' entropy are left out. None is given where a barrier is too low for the theory, or from a molecule that the method binds by under 3kT. They haven't been checked against measurements, and aren't rates of growth or etching.", "tables": [{"of": "From the path's start over the saddle. The molecule can desorb instead, so this doesn't rank gases by how readily they react.", "rates": [{"celsius": 100, "log10_per_second": {"r²SCAN+rVV10": 0.7, "HSE06-D3(BJ)": -0.1, "rev-vdW-DF2": 0.9, "RPBE": null, "ωB97M-V on a cluster": -3.6}, "spread_in_decades": 4.5}, {"celsius": 200, "log10_per_second": {"r²SCAN+rVV10": 3.2, "HSE06-D3(BJ)": 2.6, "rev-vdW-DF2": 3.4, "RPBE": null, "ωB97M-V on a cluster": -0.1}, "spread_in_decades": 3.5}, {"celsius": 300, "log10_per_second": {"r²SCAN+rVV10": 4.9, "HSE06-D3(BJ)": 4.4, "rev-vdW-DF2": 5.0, "RPBE": null, "ωB97M-V on a cluster": 2.1}, "spread_in_decades": 2.9}, {"celsius": 400, "log10_per_second": {"r²SCAN+rVV10": 6.1, "HSE06-D3(BJ)": 5.6, "rev-vdW-DF2": 6.2, "RPBE": null, "ωB97M-V on a cluster": 3.7}, "spread_in_decades": 2.5}]}, {"of": "Backwards from the path's end over the saddle. The molecule can desorb instead, so this doesn't rank gases by how readily they react.", "rates": [{"celsius": 100, "log10_per_second": {"r²SCAN+rVV10": -8.1, "HSE06-D3(BJ)": -9.1, "rev-vdW-DF2": -7.2, "RPBE": null, "ωB97M-V on a cluster": -11.7}, "spread_in_decades": 4.5}, {"celsius": 200, "log10_per_second": {"r²SCAN+rVV10": -3.9, "HSE06-D3(BJ)": -4.8, "rev-vdW-DF2": -3.3, "RPBE": null, "ωB97M-V on a cluster": -6.7}, "spread_in_decades": 3.4}, {"celsius": 300, "log10_per_second": {"r²SCAN+rVV10": -1.2, "HSE06-D3(BJ)": -1.9, "rev-vdW-DF2": -0.6, "RPBE": null, "ωB97M-V on a cluster": -3.5}, "spread_in_decades": 2.9}, {"celsius": 400, "log10_per_second": {"r²SCAN+rVV10": 0.7, "HSE06-D3(BJ)": 0.1, "rev-vdW-DF2": 1.2, "RPBE": null, "ωB97M-V on a cluster": -1.3}, "spread_in_decades": 2.5}]}]}, "notes": ["A separate search over sites and conformers found no product of this equation alone that lies more than 0.05 eV below this path's.", "HSE06-D3(BJ)'s exact exchange is on VASP's coarser grid (PRECFOCK = Fast). "], "states": {"about": "All of these are r²SCAN+rVV10's, unless a key names another method. An atom's number is its place in the cell, and a bonded neighbour is any atom within about 1.3 times the sum of the covalent radii, which at a saddle can be a mere contact. Energies count from the surface before the step, with any arriving gas far away. An imaginary wavenumber is from DFT's curvature along a direction that the optimiser's model gave, so its size is roughly a lower limit. Stiff vibrations are the harmonic ones above 1300 cm⁻¹, of the atoms around the reacting bonds alone. A slab's gap and edges are those of the whole thin slab at its k-points, surface states and underside included, so they aren't the material's own. Those points omit Γ, so they can overstate even the slab's gap, and serve only to compare states. Where a molecule has no bound empty level, its LUMO is a state of its box. The dipole is the whole cell's, and is positive where its positive end is on top. Bader's charges are left out where their basins were doubtful, and on a slab with covalent bonds between like atoms, where their signs can mislead. Hirshfeld's are on another scale, and are usually several times smaller. ", "in_order": [{"state": "the surface before the step", "is": "a minimum", "lengths_Å": {"Si55–H79": 1.49}, "stiff_vibrations_per_cm": [2153, 2160], "bonded_neighbours_Å": {"Si55": "H79 1.49, Si47 2.35, Si42 2.36, Si54 2.41", "H79": "Si55 1.49"}, "hirshfeld_charges_e": {"Si55": 0.07, "H79": -0.07}, "gap_eV": {"r²SCAN+rVV10": 1.69, "HSE06-D3(BJ)": 2.12}, "band_edges_from_the_vacuum_eV": {"r²SCAN+rVV10": {"highest_filled": -5.25, "lowest_empty": -3.56}, "HSE06-D3(BJ)": {"highest_filled": -5.5, "lowest_empty": -3.38}}, "dipole_e_Å": 0.04}, {"state": "the arriving gas", "is": "a molecule of GaC₆H₁₅", "lengths_Å": {"Ga81–C83": 1.97}, "bonded_neighbours_Å": {"Ga81": "C90 1.97, C97 1.97, C83 1.97", "C83": "H88 1.10, H87 1.10, C82 1.53, Ga81 1.97"}, "hirshfeld_charges_e": {"Ga81": 0.46, "C83": -0.18}, "homo_lumo_gap_eV": {"r²SCAN+rVV10": 4.76, "HSE06-D3(BJ)": 5.5}}, {"state": "the path's start", "is": "a minimum", "energy_eV": -0.65, "lengths_Å": {"H79–C83": 2.68, "Ga81–Si55": 3.44, "Si55–H79": 1.5, "Ga81–C83": 1.99}, "bonded_neighbours_Å": {"Si55": "H79 1.50, Si42 2.35, Si47 2.35, Si54 2.40", "H79": "Si55 1.50", "Ga81": "C97 1.98, C90 1.99, C83 1.99", "C83": "H87 1.10, H88 1.10, C82 1.53, Ga81 1.99"}, "hirshfeld_charges_e": {"Si55": 0.09, "H79": -0.07, "Ga81": 0.39, "C83": -0.18}, "gap_eV": {"r²SCAN+rVV10": 1.68, "HSE06-D3(BJ)": 2.11}, "dipole_e_Å": -0.03}, {"state": "the saddle", "is": "a saddle", "energy_eV": 0.25, "lengths_Å": {"H79–C83": 1.59, "Ga81–Si55": 2.68, "Si55–H79": 1.85, "Ga81–C83": 2.2}, "angles_deg": {"Si55–H79–C83": 175, "Ga81–C83–H79": 50, "H79–Si55–Ga81": 39, "C83–Ga81–Si55": 89}, "imaginary_wavenumber_per_cm": 1089, "bonded_neighbours_Å": {"Si55": "H79 1.85, Si47 2.37, Si42 2.37, Si54 2.40, Ga81 2.68", "H79": "Ga81 1.69, Si55 1.85", "Ga81": "H79 1.69, C90 1.96, C97 1.97, C83 2.20, Si55 2.68", "C83": "H87 1.09, H88 1.10, C82 1.52, Ga81 2.20"}, "hirshfeld_charges_e": {"Si55": 0.01, "H79": -0.01, "Ga81": 0.34, "C83": -0.13}, "gap_eV": {"r²SCAN+rVV10": 1.7, "HSE06-D3(BJ)": 2.12}, "dipole_e_Å": 0.29}, {"state": "the path's end", "is": "a minimum", "energy_eV": -1.34, "lengths_Å": {"H79–C83": 1.1, "Ga81–Si55": 2.42, "Si55–H79": 3.3, "Ga81–C83": 2.97}, "bonded_neighbours_Å": {"Si55": "Si42 2.37, Si47 2.37, Si54 2.41, Ga81 2.42", "H79": "C83 1.10", "Ga81": "C90 1.98, C97 1.98, Si55 2.42", "C83": "H87 1.09, H88 1.10, H79 1.10, C82 1.52"}, "hirshfeld_charges_e": {"Si55": -0.04, "H79": 0.03, "Ga81": 0.34, "C83": -0.1}, "gap_eV": {"r²SCAN+rVV10": 1.69, "HSE06-D3(BJ)": 2.12}, "dipole_e_Å": 0.29}, {"state": "the surface after the step", "is": "a minimum", "lengths_Å": {"Ga81–Si55": 2.41}, "stiff_vibrations_per_cm": [1420, 1426, 2142, 2987, 2996, 3045, 3048], "bonded_neighbours_Å": {"Si55": "Si47 2.36, Si42 2.37, Si54 2.41, Ga81 2.41", "Ga81": "C97 1.97, C90 1.98, Si55 2.41"}, "hirshfeld_charges_e": {"Si55": -0.04, "Ga81": 0.37}, "gap_eV": {"r²SCAN+rVV10": 1.69, "HSE06-D3(BJ)": 2.12}, "band_edges_from_the_vacuum_eV": {"r²SCAN+rVV10": {"highest_filled": -4.95, "lowest_empty": -3.26}, "HSE06-D3(BJ)": {"highest_filled": -5.22, "lowest_empty": -3.1}}, "dipole_e_Å": 0.24}, {"state": "the leaving gas", "is": "a molecule of C₂H₆", "lengths_Å": {"H79–C83": 1.09}, "bonded_neighbours_Å": {"H79": "C83 1.09", "C83": "H87 1.09, H79 1.09, H88 1.09, C82 1.52"}, "hirshfeld_charges_e": {"H79": 0.04, "C83": -0.11}, "homo_lumo_gap_eV": {"r²SCAN+rVV10": 8.34, "HSE06-D3(BJ)": 8.75}}]}, "structures": {"about": "Positions in Å of the reacting groups and the atoms that hold them, with the vacuum along +z. The slab is periodic in its plane, so two bonded atoms may be printed a cell apart. The minima and saddles are r²SCAN+rVV10's.", "the path's start": "Si42 6.86 9.42 13.70; Si47 9.60 12.17 13.73; Si54 10.38 8.65 14.93; Si55 8.67 10.34 14.88; H79 8.24 10.66 16.29; Ga81 8.42 11.71 18.03; C82 5.59 10.87 17.72; C83 6.84 10.63 18.57; H84 4.75 10.22 18.01; H85 5.23 11.90 17.81; H86 5.77 10.69 16.66; H87 7.12 9.57 18.55; H88 6.63 10.86 19.62; C89 7.20 14.33 18.41; C90 8.08 13.56 17.42; H91 7.71 14.46 19.37; H92 6.93 15.33 18.06; H93 6.26 13.80 18.62; H94 7.59 13.52 16.44; H95 9.02 14.10 17.26; C96 10.27 9.68 19.12; C97 10.25 11.04 18.42; H98 9.78 9.72 20.10; H99 9.75 8.92 18.54; H100 11.30 9.31 19.29; H101 10.80 10.99 17.47; H102 10.78 11.79 19.02", "the saddle": "Si42 6.89 9.44 13.73; Si47 9.58 12.14 13.74; Si54 10.37 8.65 14.92; Si55 8.67 10.35 15.00; H79 7.81 10.32 16.63; Ga81 8.73 11.50 17.42; C82 5.63 10.80 17.39; C83 6.95 10.32 17.97; H84 4.78 10.25 17.80; H85 5.47 11.86 17.58; H86 5.60 10.67 16.30; H87 7.04 9.23 17.97; H88 7.06 10.63 19.01; C89 7.47 13.97 18.36; C90 8.05 13.31 17.10; H91 8.24 14.10 19.13; H92 7.06 14.95 18.14; H93 6.67 13.37 18.80; H94 7.29 13.23 16.32; H95 8.86 13.92 16.69; C96 10.03 9.41 19.03; C97 10.31 10.72 18.31; H98 9.30 9.53 19.83; H99 9.64 8.64 18.35; H100 10.94 9.00 19.49; H101 11.10 10.59 17.56; H102 10.68 11.48 19.01", "the path's end": "Si42 6.89 9.45 13.77; Si47 9.58 12.12 13.70; Si54 10.37 8.66 14.92; Si55 8.68 10.37 15.02; H79 6.99 9.53 17.72; Ga81 8.71 11.40 17.21; C82 5.19 10.72 17.52; C83 6.30 10.10 18.35; H84 4.50 11.31 18.14; H85 5.58 11.38 16.75; H86 4.59 9.95 17.02; H87 5.91 9.40 19.09; H88 6.86 10.86 18.91; C89 7.22 13.59 18.62; C90 8.02 13.25 17.37; H91 7.76 13.31 19.54; H92 7.03 14.67 18.69; H93 6.25 13.09 18.64; H94 7.46 13.52 16.47; H95 8.94 13.85 17.34; C96 9.59 9.21 19.03; C97 9.94 10.61 18.54; H98 8.69 9.21 19.65; H99 9.41 8.52 18.20; H100 10.40 8.78 19.64; H101 10.92 10.59 18.03; H102 10.04 11.30 19.38"}, "run_times": ["search for the step's paths with the learned potential PET-MAD and D3(BJ) (102 atoms): 2,507 s on 16 vCPUs (AMD EPYC).", "first guesses at the step's saddles with the learned potential PET-MAD and D3(BJ) (102 atoms): 267 s on 16 vCPUs (AMD EPYC).", "searches for saddles and their ends with a learned potential, and not DFT, 3 runs (102 atoms): 7 to 55 s each on one shared H100.", "relaxations with a learned potential, and not DFT, 2 runs (94 to 102 atoms): 13 to 27 s each on one shared H100.", "checks of the proposed structures with the learned potential PET-MAD and D3(BJ), 2 runs (102 atoms): 43 to 258 s each on 8 vCPUs (AMD EPYC).", "search for the lowest product with the learned potential PET-MAD and D3(BJ) (102 atoms): 335 s on 16 vCPUs (AMD EPYC).", "single points of a molecule or a capped cluster in HSE06-D3(BJ), ωB97M-V, r²SCAN+rVV10, in a triple-zeta basis, in PySCF, 4 runs (8 to 28 atoms): 17 to 395 s each on 8 vCPUs (AMD EPYC, Intel Xeon).", "single points of a molecule or a capped cluster in HSE06-D3(BJ), ωB97M-V, r²SCAN+rVV10, in a triple-zeta basis, in PySCF, 3 runs (36 atoms): 336 to 422 s each on 16 vCPUs (AMD EPYC, Intel Xeon)."]}